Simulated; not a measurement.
{"formula": "Cs2AgHgCl6", "space_group": "I4/mmm", "property": "band gap", "method": {"name": "HSE06, without phonons or spin–orbit coupling, but for the values that name the coupling", "program": "dft", "known_error": "We have no test on such magnets, and in our tests on 44 magnetic insulators of 3d metals HSE06 missed the measured gap by 0.7 eV on average."}, "notes": ["Whether the gap is direct is judged in the zone of the magnetic cell, which is twice as large as the crystal's primitive cell and folds its bands.", "That is with the moments along c, and is only an estimate, since a magnet's band edges may be other states in the two methods.", "The remaining notes are on the crystal's structure and ground state.", "r²SCAN+rVV10 can choose the wrong magnetic order, or give one to a crystal that really has none."], "values": {"band_gap_eV": 0.87, "gap_type": "indirect", "least_direct_gap_eV": 1.0, "band_gap_with_spin_orbit_eV": 0.87, "sizes_of_the_largest_moments_within_atomic_spheres_μB": {"Ag": 0.36, "Cl": 0.1}}, "structure": {"cell": {"a": 7.427, "c": 10.515}, "sites": [["Cs", "4d", 0, 0.5, 0.25], ["Ag", "2a", 0, 0, 0], ["Hg", "2b", 0, 0, 0.5], ["Cl", "4e", 0, 0, 0.2709], ["Cl", "8h", 0.2344, 0.2344, 0]], "relaxed_in": "r²SCAN+rVV10", "starting_structure": "a calculated one, made by putting other elements into a structure from the Materials Project or the Crystallography Open Database and relaxing it with the learned potential PET-OMat"}, "ground_state": {"method": "r²SCAN+rVV10", "program": "dft", "energy_above_hull_meV_per_atom": 9, "band_gap_eV": 0.18, "band_gap_with_spin_orbit_eV": 0.17, "magnetic_order": "antiferromagnetic"}, "notes_on_the_results": {"notes": ["Spin–orbit coupling doesn't change the gap in r²SCAN+rVV10 on this structure, and so is taken not to change HSE06's.", "The coupling changes the ground state's gap by at most a third, and on average narrows its direct gaps by under a third of the least one, so the bands are taken not to be inverted by it."]}, "run_times": {"this_property": ["HSE06 single point with band energies, 3 runs (20 atoms, 15 k-points, spin-polarised): from 1.9 min (bands at 9 k-points) to 4.2 min (bands at 15 k-points) on 16 vCPUs (Intel Xeon), summing to 8.2 min.", "PBEsol+U single point (20 atoms, 4 k-points, spin-polarised): 15 s on 4 vCPUs (Intel Xeon).", "HSE06 single point (20 atoms, 15 k-points, spin-polarised): 39 s on 16 vCPUs (Intel Xeon).", "Together these used 2.4 vCPU-hours."]}}